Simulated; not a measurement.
{"formula": "BaMg5As4", "space_group": "P-3m1", "property": "elastic stiffness", "method": {"name": "r²SCAN, from the stresses under strains of about 1% with the atoms relaxed, at 0 K", "program": "dft", "known_error": "In our tests of r²SCAN on semiconductors and insulators without moments, the bulk modulus was typically 6% from the measured one (167 crystals), and the shear modulus 4%, mostly too high (57)."}, "notes": ["The constants are the independent ones, in Voigt's notation, with x along a and y in the plane of a and b.", "The first three moduli are a polycrystal's, as Hill's means of Reuss's and Voigt's bounds, and they give the sound speeds and the Debye temperature. The hydrostatic bulk modulus is a single crystal's, in the limit of zero pressure. The minimum conductivity is Cahill's estimate of what vibrations alone would carry in the same solid fully disordered, at high temperature, and isn't the crystal's.", "An elastically stable crystal can still have unstable vibrations.", "The remaining notes are on the crystal's structure and ground state.", "The gap in r²SCAN is typically 20 to 30% too narrow, by our tests."], "structure": {"cell": {"a": 4.373, "c": 14.499}, "sites": [["Ba", "1a", 0, 0, 0], ["Mg", "1b", 0, 0, 0.5], ["Mg", "2d", "1/3", "2/3", 0.2051], ["Mg", "2d", "1/3", "2/3", 0.6627], ["As", "2d", "1/3", "2/3", 0.3931], ["As", "2d", "1/3", "2/3", 0.8507]], "relaxed_in": "r²SCAN", "starting_structure": "a calculated one, made by putting other elements into a structure from the Materials Project or the Crystallography Open Database and relaxing it with the learned potential PET-OMat"}, "values": {"bulk_modulus_GPa": 53.7, "shear_modulus_GPa": 27.8, "young_modulus_GPa": 71.1, "poisson_ratio": 0.28, "elastically_stable": true, "elastic_constants_GPa": {"C11": 93.6, "C12": 44.4, "C13": 27.0, "C33": 99.9, "C44": 30.2, "C14": -9.2}, "density_g_per_cm3": 3.86, "hydrostatic_bulk_modulus_GPa": 53.7, "bulk_modulus_bounds_GPa": [53.7, 53.8], "shear_modulus_bounds_GPa": [26.0, 29.6], "universal_anisotropy_index": 0.7, "bulk_over_shear_modulus": 1.93, "young_moduli_along_x_y_z_GPa": [64.4, 64.4, 89.3], "linear_compressibilities_along_x_y_z_per_TPa": [5.91, 5.91, 6.81], "longitudinal_sound_speed_km_per_s": 4.85, "transverse_sound_speed_km_per_s": 2.68, "mean_sound_speed_km_per_s": 2.99, "debye_temperature_K": 308, "minimum_lattice_thermal_conductivity_W_per_m_K": 0.68}, "ground_state": {"method": "r²SCAN", "program": "dft", "energy_above_hull_meV_per_atom": 27, "magnetic_order": "none"}, "run_times": {"this_property": ["r²SCAN relaxation in a fixed cell for the elastic constants, 4 runs (10 atoms, 98 k-points, 4 steps): 8 to 12 s each on 16 vCPUs (AMD EPYC), summing to 39 s.", "r²SCAN relaxation in a fixed cell for the elastic constants (10 atoms, 98 k-points, 3 steps): 16 s on 4 vCPUs (AMD EPYC).", "Together these used 11 vCPU-minutes."]}}